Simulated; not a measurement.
{"formula": "BaSr(SeO4)2", "space_group": "R-3", "property": "refractive index and optical absorption", "method": {"name": "r²SCAN by independent particles, moved to HSE06's gap, without excitons, local fields, phonons or spin–orbit coupling", "program": "dft", "known_error": "In our tests on 54 crystals with direct gaps over 1.2 eV, it missed the refractive index measured below the gap by 3% on average, while Abbe numbers were about a quarter too high, and absorption near the edge was often only half the measured."}, "notes": ["The onsets share the error of HSE06's gap. In our tests on 19 crystals other than halides to which it gave over 6 eV, HSE06 missed the measured gap, mostly an edge of absorption, by 0.65 eV on average, and was usually too narrow.", "The remaining notes are on the crystal's structure and ground state.", "The gap in r²SCAN is typically 20 to 30% too narrow, by our tests."], "values": {"refractive_index_at_long_wavelengths": 1.71, "electronic_permittivity": 2.91, "refractive_index_at_589_nm": 1.72, "refractive_index_at_589_nm_by_polarisation": {"across c": 1.73, "along c": 1.72}, "birefringence_at_long_wavelengths": 0.011, "birefringence_at_589_nm": 0.012, "abbe_number": 57, "onset_of_direct_absorption_at_1_per_μm_eV": 6.62, "onset_above_band_gap_eV": 0.55, "onset_of_direct_absorption_at_10_per_μm_eV": 7.06, "direct_absorption_at_589_nm_per_μm": 0, "efficiency_of_an_ideal_solar_cell_0.5_μm_thick_by_direct_absorption_percent": 0.0}, "structure": {"cell": {"a": 5.334, "c": 23.062}, "sites": [["Ba", "3a", 0, 0, 0], ["Sr", "3b", 0, 0, 0.5], ["Se", "6c", 0, 0, 0.2548], ["O", "6c", 0, 0, 0.3262], ["O", "18f", 0.0219, 0.3967, 0.4346]], "relaxed_in": "r²SCAN", "starting_structure": "a calculated one from the Alexandria database"}, "ground_state": {"method": "r²SCAN", "program": "dft", "energy_above_hull_meV_per_atom": 52, "magnetic_order": "none"}, "notes_on_the_results": {"notes": ["Every transition is moved up by 1.28 eV, which makes the least direct gap 6.06 eV, as in HSE06. That is also its band gap.", "The transition across r²SCAN's least direct gap, at Γ, is weak: its Kane energy 2|p|²/m is 0.09 eV, as a mean over polarisations (0.14 across c and 0.00 along c). That is summed over the 2 transitions within about 0.03 eV of the lowest. The first transition at that point whose mean Kane energy is 1 eV or more lies 0.77 eV higher.", "Direct absorption that is under 1 per μm, but can still matter in a thick piece, begins at the least direct gap of 6.06 eV.", "Some polarisation reaches 1 per μm at 6.50 eV, and at 6.75 eV all of them do, a spread of 0.25 eV. By axis, it is first reached at 6.75 eV across c and 6.50 eV along c.", "Up to 13 eV, the mean ε₂, smoothed, has peaks of 1.7 at 7.8 eV, 3.9 at 8.8 eV, 3.2 at 10.7 eV and 4.7 at 12.1 eV."]}, "run_times": {"this_property": ["HSE06 single point with band energies (12 atoms, 32 k-points, bands at 1 k-point): 21 s on 16 vCPUs (AMD EPYC).", "r²SCAN single point with independent-particle optics, 2 runs (12 atoms, 81 k-points): 13 s (1 k-point for the optics, 35 empty bands) and 3.8 min (50 empty bands) on 4 vCPUs (AMD EPYC).", "Together these used 22 vCPU-minutes."]}}